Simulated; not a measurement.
{"formula": "Ca3EuV4O12", "space_group": "Pm", "property": "Bader charges", "method": {"name": "r²SCAN+U (U = 1 eV on V), with Bader's analysis of the density", "program": "our DFT code", "known_error": "In our tests on over 100 crystals, our DFT code's and VASP's mean charges of an element differed by 0.01 e in the median, and by about 0.3 e at most, in perchlorates, where our DFT code's match a calculation with all the electrons."}, "notes": ["Sites are numbered by element in the order of the structure's list, and are given only where an element's atoms differ by 0.05 e or more.", "A Bader charge is not an oxidation state: in a salt it's usually smaller, and in an alloy it also counts how the atoms share the space.", "Our own script averages the atoms' charges, and gives any maximum of the density on a bond between two like atoms of a non-metal or metalloid to those atoms.", "Electrons between the atoms, as in an electride, count as an atom's unless the density has a maximum there.", "The remaining notes are on the crystal's structure and ground state.", "r²SCAN puts Eu's filled 4f levels too high, which narrows the gap of a compound of divalent Eu or closes it, and its volume can be 5% too small. It also binds trivalent Eu too weakly, by about 0.6 eV for each Eu atom beyond its usual error, in our test against measurement.", "r²SCAN+U can choose the wrong magnetic order, or give one to a crystal that really has none."], "caution": "The crystal's structure or ground state is in some doubt; see the notes after the results.", "values": {"mean_charges_e": {"Ca": 1.61, "Eu": 1.91, "V": 2.17, "O": -1.29}, "charges_of_unlike_sites_e": {"O1": -1.31, "O2": -1.31, "O3": -1.33, "O4": -1.32, "O5": -1.27, "O6": -1.27, "O7": -1.27, "O8": -1.27}, "mean_basin_volumes_Å3": {"Ca": 11.3, "Eu": 14.8, "V": 6.8, "O": 11.9}}, "structure": {"cell": {"a": 5.289, "b": 7.715, "c": 5.361, "beta": 90.08}, "sites": [["Ca", "1a", 0, 0, 0], ["Ca", "1a", 0.495, 0, 0.5024], ["Ca", "1b", 0.5017, 0.5, 0.5774], ["Eu", "1b", 0.9941, 0.5, 0.0731], ["V", "2c", 0.497, 0.2468, 0.0399], ["V", "2c", 0.998, 0.2472, 0.54], ["O", "1a", 0.5634, 0, 0.059], ["O", "1a", 0.9304, 0, 0.5492], ["O", "1b", 0.0637, 0.5, 0.5337], ["O", "1b", 0.4367, 0.5, 0.0215], ["O", "2c", 0.2121, 0.2198, 0.2405], ["O", "2c", 0.2793, 0.2153, 0.7429], ["O", "2c", 0.7148, 0.285, 0.3357], ["O", "2c", 0.7801, 0.2778, 0.8356]], "relaxed_in": "r²SCAN+U (U = 1 eV on V)", "starting_structure": "a guess, made by putting other elements into another crystal's structure, and relaxing or resizing it with learned potentials"}, "ground_state": {"method": "r²SCAN+U", "program": "our DFT code", "energy_above_hull_meV_per_atom": 0, "magnetic_order": "ferrimagnetic", "kind_of_order_is_decided_in_this_method": false}, "notes_on_the_results": {"notes": ["The remaining notes are on the crystal's structure and ground state.", "Its Eu has a moment of about 6 μB, which marks it as trivalent, or nearly so. The real trivalent ion has no moment in its ground state, since its orbital moment, which is left out here, cancels its spin. r²SCAN+U also puts its one empty majority-spin 4f level at or just above the Fermi level, which closes any real gap or makes it far too narrow.", "The magnetic order is undecided, since most of the net moment is that of Eu spins, alone or in chains or layers, on which the other spins' couplings largely cancel, and no order was obtained that differs only in that these alternate.", "The crystal comes out as a metal with its U, which suits insulators: a U favours moments, and an order of charges or orbitals that would open a gap can be missed."]}, "run_times": {"this_property": ["Our DFT code, r²SCAN+U single point with Bader charges (20 atoms, 392 k-points, spin-polarised): 6.6 min on 16 vCPUs (Intel Xeon)."]}}